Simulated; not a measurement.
{"formula": "Tl5LaBr8", "space_group": "I-4", "property": "orbital make-up of the electronic states", "method": {"name": "r²SCAN+rVV10, with Löwdin's projections of the states", "program": "our DFT code", "known_error": "In our tests on 61 crystals, our DFT code and VASP agreed within 0.05 eV on a centre and 1 point on a share nine times in ten, but another choice of orbitals often changes a share by 10 to 60% of itself, and typically moves a centre by 0.1 eV, or by 0.3 for an early metal's d and 0.7 for a metal's p."}, "notes": ["Our DFT code projects the states on free atoms' orbitals, made orthogonal by Löwdin's method, and our own script averages over energy, so counts and shares are approximate.", "A shell's centre is the mean energy of the middle 80% of its filled states, over all its element's atoms, and its marks are the means around their 10% and 90% points. Its count includes its share of the bonds, so a formally empty shell has one too.", "Energies are from the valence-band top, and states are counted down to −12 eV, or −17 for Tl 6s, Tl 6p, La 5d and Br 4p. A shell may have gaps between its marks, so its centre is a mean and needn't be a level. Weight in a distant band can pull a mark far out, and the centre too.", "The shares of the highest filled and the lowest empty state are means over any states that are degenerate with them. Those within 0.3 eV can differ, since a flatter band nearby can outweigh that state.", "The rest of the states lies in shells that aren't named, such as most elements' outer s, or in no orbital, as between the atoms. Most metals' empty p shells aren't projected on, so their neighbours' counts and shares take in part of that weight.", "The d shell of La is wide enough to take in part of the neighbours' states, so its weight in the filled states can be too high.", "The f shell of La is empty in the free atom, so its count is mixed in from other states, and its weight in the filled states depends much on the projection.", "r²SCAN puts the empty f levels of La too low, so their share of the lowest empty states can be too high.", "These states are calculated without spin–orbit coupling, which would split Br 4p and Tl 6p.", "The remaining notes are on the crystal's structure and ground state.", "Without spin–orbit coupling, the gap in r²SCAN+rVV10 of a halide of Tl or Pb is typically about 10% too narrow.", "With spin–orbit coupling a gap in r²SCAN+rVV10 is usually too narrow, so it needn't be nearer the real one than the gap without."], "structure": {"cell": {"a": 9.593, "c": 9.794}, "sites": [["Tl", "2a", 0, 0, 0], ["Tl", "8g", 0.1166, 0.2581, 0.6397], ["La", "2c", 0, 0.5, 0.25], ["Br", "8g", 0.0689, 0.3298, 0.983], ["Br", "8g", 0.073, 0.199, 0.3189]], "relaxed_in": "r²SCAN+rVV10", "starting_structure": "a calculated one from the Alexandria database"}, "values": {"filled_shells": {"Tl 6s": {"electrons_per_atom": 1.9, "centre_eV": -3.54, "lower_mark_eV": -4.9, "upper_mark_eV": -0.5}, "Tl 6p": {"electrons_per_atom": 0.8, "centre_eV": null, "lower_mark_eV": null, "upper_mark_eV": -1.2}, "La 5d": {"electrons_per_atom": 1.6, "centre_eV": null, "lower_mark_eV": null, "upper_mark_eV": -1.2}, "La 4f": {"electrons_per_atom": 0.2, "centre_eV": -1.49, "lower_mark_eV": -2.6, "upper_mark_eV": -0.5}, "Br 4p": {"electrons_per_atom": 5.4, "centre_eV": -1.79, "lower_mark_eV": -3.5, "upper_mark_eV": -0.6}}, "shares_within_0.3_eV_of_the_valence_band_top_percent": {"Br 4p": 74, "Tl 6s": 22, "Tl 6p": 1, "La 5d": 1, "the rest": 1}, "shares_within_0.3_eV_of_the_conduction_band_bottom_percent": {"La 4f": 92, "Tl 6p": 4, "La 5d": 2, "Br 4p": 1, "the rest": 1}, "shares_of_the_highest_filled_state_percent": {"Br 4p": 74, "Tl 6s": 23, "La 5d": 1, "Tl 6p": 1, "the rest": 1}, "shares_of_the_lowest_empty_state_percent": {"La 4f": 86, "Tl 6p": 10, "La 5d": 1, "Br 4p": 1, "the rest": 2}}, "ground_state": {"method": "r²SCAN+rVV10", "program": "our DFT code", "energy_above_hull_meV_per_atom": 16, "magnetic_order": "none"}, "notes_on_the_results": {"notes": ["Part of Tl 6p lies far down, among the s bands, which pull its lower mark down to −14.1 eV, and can pull its centre too, which comes out at −4.31 eV, so neither is given as a value.", "Part of La 5d lies far down, among the s bands, which pull its lower mark down to −13.0 eV, and can pull its centre too, which comes out at −3.38 eV, so neither is given as a value."]}, "run_times": {"this_property": ["Our DFT code, r²SCAN+rVV10 single point with density of states (14 atoms, 4×4×4 k-mesh, 8×8×8 k-mesh for the density of states): 61 s on 16 vCPUs (Intel Xeon)."]}}